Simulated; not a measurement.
{"formula": "CaAu2BiSb", "space_group": "P2_1/m", "property": "relaxed structure and formation energy", "method": {"name": "r²SCAN+rVV10", "program": "our DFT code"}, "notes": ["The values with spin–orbit coupling rest on a further run, with no atom moved. All the others leave it out. In our tests on six compounds, our DFT code and VASP differed by 0.01 eV per atom on average in the coupling's effect on the formation energy.", "The hull is built from a list of measured and predicted phases of these elements, in the same method. Most of those were relaxed by a learned potential and then loosely by DFT, which in a few left the potential's cell as it was.", "In our tests the cohesive energies of 22 transition metals missed by 0.4 eV per atom on average, and a compound carries its elements' errors in proportion.", "Without spin–orbit coupling, which lowers free atoms of Tl, Pb, Bi and Po, the cohesive energy is too high.", "The states at the Fermi level are averaged over about 0.1 eV.", "A label such as Au1 counts that element's sites, in the structure's order.", "Our list of phases has no other structure of this formula, so none was compared."], "caution": "Some of these results are doubtful; see the notes after them.", "values": {"formation_energy_eV_per_atom": -0.474, "energy_above_hull_meV_per_atom": 73, "cohesive_energy_eV_per_atom": 3.51, "band_gap_eV": 0.0, "states_at_fermi_level_per_eV_per_atom": 0.17, "unenhanced_sommerfeld_coefficient_mJ_per_K2_per_mol_of_atoms": 0.4, "density_g_per_cm3": 9.86, "volume_Å3_per_atom": 25.75, "magnetic_order": "none", "formation_energy_with_spin_orbit_eV_per_atom": -0.463, "band_gap_with_spin_orbit_eV": 0.0, "states_at_fermi_level_with_spin_orbit_per_eV_per_atom": 0.18, "dimensions_of_bonding": 3, "is_polar": false, "nearest_neighbours_Å": {"Au–Sb": 2.65, "Au–Bi": 2.75, "Ca–Au": 2.98}, "neighbours": {"Ca": "6 Au (3 at 2.98 to 3.04 and 3 at 3.63 to 3.67 Å), 2 Sb at 3.27 Å and 1 Bi at 3.64 Å [2 more Sb at 3.72 Å]", "Au1": "1 Sb at 2.65 Å, 3 Bi (1 at 2.75 and 2 at 3.06 Å) and 2 Ca at 3.04 Å", "Au2": "4 Sb (2 at 2.74, 1 at 2.97 and 1 at 3.06 Å), 2 Au at 2.86 Å and 4 Ca (1 at 2.98, 1 at 3.63 and 2 at 3.67 Å)", "Bi": "3 Au (1 at 2.75 and 2 at 3.06 Å), 2 Bi at 3.15 Å and 1 Ca at 3.64 Å [1 more Ca at 3.95 Å]", "Sb": "5 Au at 2.65 to 3.06 Å and 2 Ca at 3.27 Å [2 more Ca at 3.72 Å]"}, "lowest_mixture_of_other_formulas": [{"formula": "CaAuSb", "space_group": "P6_3mc", "share_of_atoms": 0.6, "formation_energy_eV_per_atom": -0.91, "structure_is_from": "OQMD"}, {"formula": "AuBi", "space_group": "P6_3/mmc", "share_of_atoms": 0.4, "formation_energy_eV_per_atom": -0.004, "structure_is_from": "Alexandria"}], "energy_above_that_mixture_meV_per_atom": 73}, "structure": {"cell": {"a": 4.807, "b": 4.627, "c": 11.576, "beta": 89.08}, "sites": [["Ca", "2e", 0.2522, 0.25, 0.2806], ["Au", "2e", 0.0497, 0.25, 0.8333], ["Au", "2e", 0.8373, 0.25, 0.475], ["Bi", "2e", 0.7111, 0.25, 1.0271], ["Sb", "2e", 0.3188, 0.25, 0.632]], "relaxed_in": "r²SCAN+rVV10", "before_relaxation": {"source": "a calculated one from the Open Quantum Materials Database", "space_group": "P2_1/m", "cell": {"a": 4.962, "b": 4.615, "c": 11.676, "beta": 93.91}, "sites": [["Ca", "2e", 0.1698, 0.25, 0.2833], ["Au", "2e", 0.175, 0.25, 0.8414], ["Au", "2e", 0.8229, 0.25, 0.4874], ["Bi", "2e", 0.7402, 0.25, 0.9956], ["Sb", "2e", 0.3539, 0.25, 0.6294]]}}, "notes_on_the_results": {"notes": ["DFT reaches this structure both by itself and after a learned potential has taken the relaxation's first steps. No distortion of lower symmetry was looked for, except any that an order of spins or orbitals brings, so the crystal may be unstable against one.", "The crystal's relaxation moved far from the starting structure.", "The formation energy is relative to fcc Ca, fcc Au, rhombohedral Bi and rhombohedral Sb.", "No lower state came from starting with parallel spins.", "Its electrons could fill whole bands, but these overlap the next by at least 1.17 eV."], "on_the_method": {"known_error": "On compounds with a large volume per atom in our tests, it missed measured formation enthalpies by 0.06 eV per atom and volumes by 1.7% on average. Its competing phases and elements may have used any of our builds. Put on one zero, their energies agreed within 0.13 meV per atom in nine of ten, but about one magnetic run in fifty ended in another state."}}, "run_times": {"relaxation_and_ground_state": ["The learned potential PET-MAD, first guess at the structure, which DFT may not use (10 atoms): 14 s on 4 vCPUs (AMD EPYC).", "Our DFT code, r²SCAN+rVV10 single point, 3 runs (10 atoms): from 23 s (40 k-points, spin-polarised) to 26 s (120 k-points, light settings) on 4 vCPUs (Intel Xeon), summing to 73 s.", "Our DFT code, r²SCAN+rVV10 single point, 3 runs (10 atoms): from 8 s (120 k-points, spin-polarised, light settings) to 14 s (336 k-points) on 16 vCPUs, summing to 32 s.", "Our DFT code, r²SCAN+rVV10 relaxation, 4 runs (10 atoms): from 5 s (60 k-points, 2 steps) to 38 s (144 k-points, 8 steps) on 16 vCPUs, summing to 80 s.", "Our DFT code, r²SCAN+rVV10 single point with band energies (10 atoms, 192 k-points, bands at 254 k-points): 28 s on 16 vCPUs (Intel Xeon).", "Our DFT code, r²SCAN+rVV10 single point with density of states (10 atoms, 96 k-points, 768-point k-mesh for the density of states): 14 s on 16 vCPUs (AMD EPYC).", "Our DFT code, r²SCAN+rVV10+SOC single point with density of states (10 atoms, 96 k-points, 768-point k-mesh for the density of states): 50 s on 16 vCPUs (AMD EPYC).", "Together these used 60 vCPU-minutes."]}}